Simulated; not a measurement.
{"formula": "NiPd3O6", "space_group": "Cmmm", "property": "refractive index and optical absorption", "method": {"name": "r²SCAN+U by independent particles, moved to HSE06's gap, without excitons, local fields, phonons or spin–orbit coupling", "program": "dft", "known_error": "We have no test on magnets, and in our tests on 54 other crystals with direct gaps over 1.2 eV, it missed the refractive index measured below the gap by 3% on average."}, "notes": ["HSE06 can hold up moments and open a false gap in a compound that is really a metal, as many with one d electron or a mixed valence are.", "The onsets share the error of HSE06's gap. In our tests on 44 magnetic insulators of 3d metals, HSE06 missed the measured gap, mostly an edge of absorption, by 0.7 eV on average, and was usually too wide.", "The remaining notes are on the crystal's structure and ground state.", "In our tests on oxides of divalent Mn or Ni, the gap in r²SCAN with a U was mostly too narrow, by up to 1.8 eV.", "r²SCAN+U can choose the wrong magnetic order, or give one to a crystal that really has none."], "caution": "Some of these results are doubtful; see the notes after them.", "values": {"refractive_index_at_long_wavelengths": 3.39, "electronic_permittivity": 11.5, "refractive_index_at_589_nm": 3.97, "refractive_index_at_589_nm_by_polarisation": {"along a": 4.03, "along b": 4.22, "along c": 3.75}, "birefringence_at_long_wavelengths": 0.298, "birefringence_at_589_nm": 0.468, "abbe_number": null, "onset_of_direct_absorption_at_1_per_μm_eV": 1.06, "onset_above_band_gap_eV": 0.04, "onset_of_direct_absorption_at_10_per_μm_eV": 1.87, "direct_absorption_at_589_nm_per_μm": 11, "efficiency_of_an_ideal_solar_cell_0.5_μm_thick_by_direct_absorption_percent": 27.6}, "structure": {"cell": {"a": 7.149, "b": 9.861, "c": 3.096}, "sites": [["Ni", "2a", 0, 0, 0], ["Pd", "2b", 0.5, 0, 0], ["Pd", "4f", 0.25, 0.25, 0.5], ["O", "4j", 0, 0.1474, 0.5], ["O", "8p", 0.2079, 0.3735, 0]], "relaxed_in": "r²SCAN+U (U = 2.4 eV on Ni)", "starting_structure": "a calculated one from the Alexandria database"}, "ground_state": {"method": "r²SCAN+U", "program": "dft", "energy_above_hull_meV_per_atom": 0, "magnetic_order": "antiferromagnetic"}, "notes_on_the_results": {"notes": ["Every transition is moved up by 0.73 eV, which makes the least direct gap 1.02 eV, as in HSE06. That is also its band gap.", "The transition across r²SCAN+U's least direct gap is weak: its Kane energy 2|p|²/m is 0.13 eV, as a mean over polarisations (0.00 along a, 0.00 along b and 0.39 along c). The first transition at that point whose mean Kane energy is 1 eV or more lies 1.70 eV higher.", "Some polarisation reaches 1 per μm at 1.02 eV, and at 1.45 eV all of them do, a spread of 0.43 eV. By axis, it is first reached at 1.41 eV along a, 1.45 eV along b and 1.02 eV along c.", "Up to 8 eV, the mean ε₂, smoothed by 0.1 eV, has a peak of 16 at 2.9 eV.", "Light of 589 nm lies above the direct gap, so the index there is the real part of a complex one, which we haven't tested and which can change fast with the wavelength. The mean index rises by 0.2470 from 656 to 486 nm, for an Abbe number of 12.1, which doesn't count, since the crystal absorbs at or near those wavelengths.", "Sunlight (AM1.5G) offers 47.2 mA/cm² above the band gap of 1.02 eV, of which a film 500 nm thick on a mirror, with no reflection at its front, absorbs 41.4. With only the radiative loss of a perfect absorber with that gap, a film's efficiency would be 27.6%. That is as uncertain as the absorption near the edge.", "The shift exceeds the gap that it corrects, so the strength of the absorption near the edge is uncertain. Where that absorption is strong, the index is uncertain too, even at long wavelengths. In a magnet one shift for all transitions is crude, and those within an ion's own shell, which colour many such crystals, are missing."]}, "run_times": {"this_property": ["HSE06 single point with band energies (20 atoms, 45 k-points, bands at 4 k-points, spin-polarised): 50 s on 16 vCPUs (AMD EPYC).", "r²SCAN+U single point with independent-particle optics (20 atoms, 180 k-points, 90-point k-mesh for the optics, 200 bands, k·p interpolation between the k-points, spin-polarised): 68 s on 16 vCPUs (AMD EPYC).", "r²SCAN+U single point with independent-particle optics (20 atoms, 180 k-points, 1 k-point for the optics, 63 empty bands, spin-polarised): 26 s on 16 vCPUs (AMD EPYC).", "Together these used 38 vCPU-minutes."]}}